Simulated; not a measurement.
{"step": "Si–Si + HCl → Si–Cl + H–Si", "site": "one of the stack's own Si–Si bonds", "place": "1.6 Å into the Si from interface 1, Si(001) under SiO₂", "stack": "SiO₂ on Si(001) (model 3)", "series": ["the reactions of one bond (at Si89–Si104, one of the stack's own Si–Si bonds) in a stack of SiO₂ on Si(001) (model 3), by the reagent"], "model": "The clean cell has 208 atoms and is 10.9 × 10.9 Å in the plane. It repeats 18 Å of Si and 12 Å of amorphous SiO₂, with no vacuum. In the plane the Si has r²SCAN's lattice constant (a = 5.444 Å). The film is one small, fully bonded network of about 2.2 g/cm³, which stands in for the glass. The channel's atoms with one, two and three bonds to O number 2, 5 and 2 at interface 1, and 2, 5 and 0 at interface 2. The cell is one of 48 networks that were annealed by switching bonds under a model of springs, with six H atoms on chosen sorts of site. The learned potential PET-MAD relaxed the lowest, and r²SCAN chose among eight for a low energy, a clean gap, a small field in the channel and a usual density. The cell was aged until 47 anneals and pushes with PET-MAD proposed nothing that r²SCAN put 0.01 eV lower. r²SCAN then relaxed its atoms and its period. A real interface has many local structures, and this is only one. The disorder of so small a cell leaves a built-in field of about 0.5 V/nm in the film, in HSE06, which shifts its levels with depth.", "method": "Plane-wave PAW DFT in our DFT code, with waves that fade out about a cutoff of 510 eV and end at 561, the one k-point (¼, ¼, ¼) and 0.01 eV of Gaussian smearing. A model of springs sketched routes for this step, with its possible partners and the sides from which they meet. PET-MAD and another learned potential followed those, and proposed 3 routes. The meta-GGA r²SCAN took a single point at each one's top, and relaxed the ends of each, with all atoms free in a fixed lattice. It ran a climbing-image nudged elastic band of five inner images on 2 of them, and the one with about the lowest top is given, with a preference for the named bonds and for low ends. The screened hybrid HSE06 then relaxed that route's ends and band again. The values in the double range-separated hybrid HISS are single points on HSE06's structures. The values in r²SCAN+rVV10 and the GGA RPBE are single points on r²SCAN's structures. The periodic images of each stage's fitted dipole are removed by this study's own model of layered dielectrics. Every functional's start, top and end were solved with a search for lower electronic states. This is one step at one site of one model, and another mechanism can be lower. The energies have no vibrations, tunnelling or temperature.", "known_errors": "Against 10 measured activation energies of H₂'s reaction with dangling bonds and of the H's loss, with zero-point terms, HSE06 was 0.35 eV off on average (16% of their size). That missed our marks, but beat predicting no change between like cases. The others' mean misses were: HISS 0.36 eV (17%), r²SCAN 0.39 eV (18%). At the Si and Ge of a channel, its barriers counted from H₂ in the gas were on average 0.33 eV too low (21%), and its energies to free an H atom 0.48 eV too high (18%). Some of the measured barriers count from H₂ dissolved in the oxide, which could move that first error by 0.1 eV (6%) either way. Those are all in Si, SiGe, SiC or SiO₂, and no other material's, passivant's or step's energy was checked. In 162 cases drawn at random, a wider search from another seed found a top over 0.1 eV lower in r²SCAN for 11, by up to 1.05 eV (65% of its barrier). In 124 cases, VASP's r²SCAN barrier on the same structures differed by 0.01 eV on average (0.9%).", "notes": ["In HSE06 and r²SCAN the path passes a well of at least 0.46 eV, so it is more than one step, and only one of its tops was climbed."], "conventions": "The reaction energy is the end's less the start's. Each is this route's own local minimum, with the reactants or the products side by side, and their lowest form can lie well under it. Atoms keep their numbers in the clean stack, but for added ones and the site's own H, which follow those, and z runs across the layers. Each near atom is given in one periodic image, so a bond may cross the cell's edge. An IAO charge is an atom's charge in our DFT code's intrinsic atomic orbitals.", "bonds_in_HSE06": {"broken": ["Si89–Si104", "Cl209–H210"], "formed": ["Si89–H210", "Si104–Cl209"]}, "barrier_eV": {"HSE06": 1.5, "HISS": 1.65, "r²SCAN": 1.39, "r²SCAN+rVV10": 1.38, "RPBE": 1.39}, "reverse_barrier_eV": {"HSE06": 1.0, "HISS": 1.16, "r²SCAN": 0.91, "r²SCAN+rVV10": 0.9, "RPBE": 0.8}, "reaction_energy_eV": {"HSE06": 0.5, "HISS": 0.49, "r²SCAN": 0.48, "r²SCAN+rVV10": 0.48, "RPBE": 0.6}, "eV over the neutral site alone and HCl in the gas": {"start": {"HSE06": 0.75, "HISS": 0.68, "r²SCAN": 0.51, "r²SCAN+rVV10": 0.22, "RPBE": 1.28}, "top": {"HSE06": 2.25, "HISS": 2.33, "r²SCAN": 1.9, "r²SCAN+rVV10": 1.6, "RPBE": 2.67}, "end": {"HSE06": 1.25, "HISS": 1.17, "r²SCAN": 0.99, "r²SCAN+rVV10": 0.7, "RPBE": 1.88}}, "agreement_of_the_functionals": {"spread_of_the_barrier": "0.27 eV, or 18% of HSE06's barrier", "all_give_the_reaction_energy_one_sign": true}, "paths": {"HSE06": {"distance_along_it_angstrom": [0.0, 1.19, 3.45, 5.07, 6.54, 8.2, 9.64], "uncorrected_energy_eV": [0.0, 0.09, 0.61, 1.5, 0.97, 1.43, 0.5], "lengths_angstrom": {"Si89–Si104": [2.33, 2.33, 2.35, 2.6, 3.03, 3.12, 3.23], "Si89–H210": [5.46, 4.34, 2.62, 1.77, 1.6, 1.55, 1.49], "Si104–Cl209": [4.9, 4.78, 3.86, 3.26, 4.24, 2.99, 2.09], "Cl209–H210": [1.29, 1.28, 1.29, 1.78, 3.49, 2.52, 2.61]}}, "r²SCAN": {"distance_along_it_angstrom": [0.0, 1.58, 3.33, 4.99, 6.55, 8.1, 9.76], "uncorrected_energy_eV": [0.0, 0.12, 0.59, 1.4, 0.82, 1.28, 0.48], "lengths_angstrom": {"Si89–Si104": [2.34, 2.34, 2.36, 2.58, 3.03, 3.11, 3.23], "Si89–H210": [5.41, 3.96, 2.73, 1.77, 1.61, 1.58, 1.49], "Si104–Cl209": [4.84, 4.67, 3.94, 3.27, 4.35, 3.2, 2.1], "Cl209–H210": [1.29, 1.29, 1.29, 1.8, 3.61, 2.58, 2.6]}}}, "hydrogen's_vibrations_in_r²SCAN": {"moving_atoms_with_all_others_held": ["H210"], "harmonic_modes_per_cm": {"start": [354, 480, 2750], "top": ["346i", 771, 1416], "end": [676, 911, 2078]}, "zero_point_energy_to_add_eV": {"barrier": {"H": -0.087, "D": -0.061}, "reverse_barrier": {"H": -0.092, "D": -0.065}, "reaction_energy": {"H": 0.005, "D": 0.004}}}, "rates": {"about": "Estimates as (kT/h) exp(−barrier/kT), with any zero-point term above, and with no entropy or tunnelling. They are for atoms that already lie as at that end, so the supply of a reactant isn't in them. A barrier under 0.15 eV has none, nor has a path with no top between its ends, or an end that is held or that lies over a dip. The isotope ratio is from the harmonic partition functions of the modes above. An error of 0.1 eV is a factor of 18 at 125 °C, and of 6 at 400 °C.", "forward at 125 °C": {"log10_per_second": {"HSE06": -5.0, "HISS": -6.9, "r²SCAN": -3.6, "r²SCAN+rVV10": -3.4, "RPBE": -3.6}, "spread_in_decades": 3.5, "rate_over_that_with_D_for_every_moving_H": 2.7}, "forward at 400 °C": {"log10_per_second": {"HSE06": 2.6, "HISS": 1.4, "r²SCAN": 3.4, "r²SCAN+rVV10": 3.5, "RPBE": 3.4}, "spread_in_decades": 2.1, "rate_over_that_with_D_for_every_moving_H": 2.0}, "reverse at 125 °C": {"log10_per_second": {"HSE06": 1.4, "HISS": -0.6, "r²SCAN": 2.6, "r²SCAN+rVV10": 2.7, "RPBE": 4.0}, "spread_in_decades": 4.6, "rate_over_that_with_D_for_every_moving_H": 2.3}, "reverse at 400 °C": {"log10_per_second": {"HSE06": 6.3, "HISS": 5.2, "r²SCAN": 7.0, "r²SCAN+rVV10": 7.1, "RPBE": 7.8}, "spread_in_decades": 2.6, "rate_over_that_with_D_for_every_moving_H": 1.8}}, "electrons_in_HSE06": {"gap of Si, eV": 1.13, "start": {"iao_charges": {"Cl209": -0.16, "H210": 0.24, "Si89": 0.48, "Si104": 1.03}}, "top": {"iao_charges": {"Cl209": -0.46, "H210": 0.03, "Si89": 0.63, "Si104": 1.14}}, "end": {"iao_charges": {"Cl209": -0.26, "H210": -0.18, "Si89": 0.69, "Si104": 1.23}}}, "ends_in_HSE06": {"start": [{"atom": "Cl209", "bonds_angstrom": {"H210": 1.29}}, {"atom": "H210", "bonds_angstrom": {"Cl209": 1.29}}, {"atom": "Si89", "bonds_angstrom": {"O107": 1.636, "Si83": 2.32, "Si104": 2.335, "Si86": 2.34}, "bond_angles_degrees": [102.0, 103.7, 106.3, 111.0, 112.5, 120.1]}, {"atom": "Si104", "bonds_angstrom": {"O196": 1.636, "O144": 1.648, "Si96": 2.302, "Si89": 2.335}, "bond_angles_degrees": [105.6, 106.7, 107.1, 107.7, 111.0, 118.8]}], "end": [{"atom": "Cl209", "bonds_angstrom": {"Si104": 2.093}}, {"atom": "H210", "bonds_angstrom": {"Si89": 1.494}}, {"atom": "Si89", "bonds_angstrom": {"H210": 1.494, "O107": 1.616, "Si86": 2.267, "Si83": 2.302}, "bond_angles_degrees": [95.1, 102.0, 106.4, 110.2, 116.1, 127.0]}, {"atom": "Si104", "bonds_angstrom": {"O144": 1.641, "O196": 1.648, "Cl209": 2.093, "Si96": 2.312}, "bond_angles_degrees": [91.2, 102.4, 109.2, 113.5, 114.9, 123.2]}]}, "near_atoms_in_HSE06_angstrom": {"start": {"H210": [2.85, 0.74, 3.02], "Si104": [-1.65, -0.24, -0.06], "Si89": [-0.15, 0.76, -1.53], "Cl209": [2.44, -0.42, 2.63], "O107": [0.88, 1.76, -0.74], "O196": [-1.06, -1.01, 1.26], "O144": [-2.68, 0.93, 0.49], "O197": [0.12, 2.21, 1.71], "Si97": [0.65, 2.93, 0.36], "Si83": [1.31, -0.54, -2.78], "Si131": [-0.46, -2.31, 2.03], "O190": [0.9, -2.79, 1.31], "Si92": [2.7, -1.8, -1.39], "Si96": [-2.78, -1.82, -1.3], "H106": [3.11, 0.78, 0.37], "Si99": [1.64, -3.41, -0.01], "Si86": [-1.41, 2.22, -2.86], "O192": [0.36, 0.9, 3.96], "O204": [-0.11, -1.81, 3.53], "Si100": [3.97, -0.33, -0.12], "Si101": [-3.75, 2.06, -0.04], "Si87": [-4.09, -0.48, -2.73], "Si103": [-4.12, -2.85, 0.34], "Si78": [-2.77, 0.85, -4.14], "O200": [4.75, -2.48, 2.63], "O183": [2.97, -2.75, 4.56], "O172": [4.41, 1.66, 3.87], "O206": [4.85, -0.81, 4.68], "Si135": [5.48, 0.43, 3.84]}, "top, those over 0.1 Å from the start": {"H210": [0.0, 0.0, 0.0], "Si104": [-1.71, -0.35, 0.09], "Cl209": [1.39, -0.28, 1.08], "O107": [0.78, 1.98, -0.89], "O196": [-1.36, -1.26, 1.38], "O197": [0.02, 2.31, 1.65], "Si97": [0.63, 3.04, 0.34], "Si131": [-0.48, -2.44, 2.1], "O190": [0.77, -3.07, 1.31], "Si92": [2.73, -1.76, -1.27], "H106": [3.5, 1.02, 0.56], "O192": [0.46, 0.83, 3.81], "O204": [-0.01, -1.86, 3.54], "Si100": [4.0, -0.25, -0.02], "O206": [4.74, -0.79, 4.65]}, "end, those over 0.1 Å from the start": {"H210": [-1.25, 0.17, -1.42], "Si104": [-1.69, -0.54, 0.41], "Si89": [-0.12, 0.99, -1.96], "Cl209": [0.38, -0.3, 0.56], "O107": [0.61, 1.98, -0.9], "O196": [-1.71, -1.53, 1.73], "O144": [-2.56, 0.84, 0.62], "O197": [0.1, 2.36, 1.7], "Si97": [0.56, 3.04, 0.31], "Si83": [1.41, -0.49, -2.83], "Si131": [-0.58, -2.62, 2.25], "O190": [0.7, -3.03, 1.34], "Si96": [-2.71, -1.84, -1.2], "H106": [3.13, 0.59, 0.74], "Si86": [-1.45, 2.42, -3.11], "O192": [0.47, 0.7, 3.72], "O204": [0.01, -1.99, 3.62], "Si100": [3.96, -0.4, 0.0], "Si101": [-3.65, 1.95, 0.04], "Si87": [-4.04, -0.46, -2.64], "Si103": [-4.05, -2.97, 0.4], "O200": [4.64, -2.55, 2.65], "O183": [2.84, -2.82, 4.54], "O206": [4.72, -0.87, 4.66], "Si135": [5.47, 0.32, 3.86]}}, "other_routes_in_r²SCAN": ["It came to the given one's energies again."], "run_times": ["r²SCAN relaxation in our DFT code (208 atoms): 37 s on 16 vCPUs (AMD EPYC).", "r²SCAN single point with a search for lower states in our DFT code, 4 runs (208 to 210 atoms): 67 to 166 s each on 16 vCPUs (AMD EPYC, Intel Xeon).", "sketches of the reaction's routes from a model of springs: 5 s on 2 vCPUs (AMD EPYC).", "searches for saddles and their ends with a learned potential, and not DFT (210 atoms): 34 s on one shared H100.", "r²SCAN single point in our DFT code, 3 runs (210 atoms): 26 to 48 s each on 16 vCPUs (AMD EPYC, Intel Xeon).", "r²SCAN relaxation of a reaction's end in our DFT code, 6 runs (210 atoms): 78 to 337 s each on 16 vCPUs (Intel Xeon).", "search of the reaction's routes with the learned potential PET-MAD (210 atoms): 855 s on 16 vCPUs (AMD EPYC).", "r²SCAN elastic band in our DFT code, 2 runs (210 atoms): 1,202 to 1,730 s each on 16 vCPUs (Intel Xeon).", "HSE06 relaxation in our DFT code (208 atoms): 17 s on one H200.", "HSE06 single point with a search for lower states in our DFT code (208 atoms): 27 s on one H200.", "HSE06 relaxation of a reaction's end in our DFT code, 2 runs (210 atoms): 277 to 316 s each on 16 vCPUs (Intel Xeon).", "HSE06 elastic band in our DFT code (210 atoms): 3,519 s on 16 vCPUs (Intel Xeon).", "HSE06 single point with a search for lower states in our DFT code, 3 runs (210 atoms): 683 to 1,023 s each on 16 vCPUs (AMD EPYC).", "HISS single point with a search for lower states in our DFT code, 3 runs (210 atoms): 638 to 2,280 s each on 16 vCPUs (AMD EPYC, Intel Xeon).", "HISS single point with a search for lower states in our DFT code (208 atoms): 50 s on one H200.", "RPBE single point with a search for lower states in our DFT code, 4 runs (208 to 210 atoms): 53 to 79 s each on 16 vCPUs (AMD EPYC, Intel Xeon).", "r²SCAN+rVV10 single point with a search for lower states in our DFT code, 4 runs (208 to 210 atoms): 70 to 106 s each on 16 vCPUs (AMD EPYC, Intel Xeon).", "r²SCAN displacements of hydrogen in our DFT code, 3 runs (210 atoms): 135 to 325 s each on 16 vCPUs (Intel Xeon)."]}